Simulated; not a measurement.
{"subject": "A step of wet etching: the Ge–O bond of Ge(OH)₃–OSiH₃, attacked in water by OH⁻, with 4 further water molecules", "context": "The cluster is a free molecule that stands for one site of SiGe's oxide, with no lattice to hold it. The etchant is met in TMAH, KOH and ammonia baths. Clusters and etchants are crossed systematically, so this needn't be a workable etch, and one step's rate isn't a film's etch rate.", "cluster_smiles": "[OH][Ge:1]([OH])([OH])[O:2][SiH3]", "etchant_smiles": "[OH-:3]", "numbered_atoms": "1 is the centre, 2 leaves it, and 3 or an atom like it attacks. Protons on N, O, S and halogens are free to move, so the names are of the starting forms.", "total_charge": -1, "method": {"search": "A learned potential (OrbMol-v2), with a correction for the solvent that we fitted to DFT, searched at random for the complexes, intermediates and saddles, with protons passing directly or by way of the other molecules. It kept only paths on which the named etchant breaks the named bond, though a water may bind the centre too, and which leave the cluster's other bonds whole. So an attack by another of the molecules, on another bond or on a capping group may be faster. Most of that search ran on a quicker network that we taught to copy the potential, which then refined the lowest. All structures are closed shells, so no path by way of radicals, or of the solid's own electrons and holes, was searched.", "structures_and_vibrations": "B3LYP-D4 in PySCF, in a C-PCM continuum of water with SMD's radii (but at least 2 Å for metals), then converged the lowest candidates, followed each saddle downhill to both its ends by relaxations in short steps, and gave the vibrations, by differences of its forces. Its basis is def2-SVP on H to F, and def2-TZVP on heavier atoms without the main groups' f functions, with diffuse functions on N, chalcogens and halogens. Every structure, vibration and energy here is from DFT or beyond. ", "energies": "Final energies are single points by PySCF, in the def2-TZVPD basis with density fitting, in SMD's continuum of water at 25 °C, with SMD18's radii for Br and I and at least 2 Å for each metal. Elements past Kr have def2's scalar-relativistic core potentials, and there is no other relativity, no spin–orbit coupling and no counterpoise correction. The second continuum is C-PCM, with 1.2 times the van der Waals radii (1.32 Å for H, and at least 2.4 Å for metals) and no surface tensions. The values in a vacuum are on the same structures. There most ions with two or more negative charges don't bind their last electrons, which only the basis holds in. CCSD(T) is a composite estimate of its basis limit in a vacuum, with ωB97M-V's solvation energy added: Hartree–Fock in quadruple zeta, MP2's correlation extrapolated from triple and quadruple zeta (both by PySCF), and Psi4's DLPNO-CCSD(T) less its local MP2 in triple zeta, with its normal cut-offs, but for a tight one on pairs and looser ones on triples. The bases are jun-cc-pV(n+d)Z for H, B to F and Al to Cl, cc-pwCVnZ for the d block, and aug-cc-pwCVnZ less its highest diffuse shell for the heavier p block, with core potentials from Cu on. The d block's outer cores and the heavier p block's d shells are correlated, and other cores are frozen. On 14 small reactions of ours, the local approximation was 0.014 eV (0.6% of their mean size) from canonical CCSD(T) on average, and at most 0.04 eV (3%), and bound every complex a little too weakly.", "charges_and_bond_orders": "Charges, Wiberg's bond orders (both in intrinsic atomic orbitals) and frontier levels are ωB97M-V's in SMD. Atoms are numbered by their lines in that point's own structure, and angles are in degrees.", "free_energies": "A free energy adds to each method's energy the zero-point and thermal terms of a rigid rotor and harmonic oscillator, with Grimme's free-rotor entropy for soft modes, at 1 mol/L. Each state is the lowest arrangement that was found for it, with no symmetry number or entropy of conformers, so values are for one bond. Changes of conformer and of hydrogen bonds, the moves of protons away from an intermediate's centre or within the reactants' and products' complexes, and a metal's uptake of water are all taken to be fast.", "barriers_and_rates": "The barrier is the largest rise in free energy along the path, from the separate reactants, their complex, or any intermediate that is reached before that rise's top. B3LYP-D4, with estimated thermal terms, judges which minima off the path are so reached. But where such a minimum seemed deep enough to raise the barrier, and its way in lay within about 30 kJ/mol of that top, ωB97M-V at 25 °C settles it for all methods. Every method's barrier is along the path that is lowest by ωB97M-V, which needn't be its own lowest. Rates are Eyring's, with no tunnelling or recrossing. The continuum is that of pure water at 25 °C at every temperature, which is a rough stand-in for a hot or concentrated bath, and its own entropy is counted in the energy. Bringing molecules together costs a gas's entropy here, so a barrier from the separate reactants probably grows too fast with temperature, by roughly 15 kJ/mol in 100 K, and these rates give no reliable activation energy."}, "known_errors": "These calculations missed their check against measurements, in every method. On 31 measured rates of molecules in water, ωB97M-V's barriers are 13 kJ/mol (17%) off on average, which is over a hundredfold in rate. It orders 49 of 53 clearly different pairs of molecules' rates rightly, but its differences are about as far off as the measured ones are large. Against 19 etch rates of Si, Ge and their compounds, each taken as one site's barrier, it's 27 kJ/mol (30%) off, and orders only 16 of 21 clear pairs rightly, so it doesn't predict selectivities. Its 22 activation energies are 30 kJ/mol (51%) too low on average. No molecule tested an oxidation, fluoride's attack on Si, or any bond of Si or Ge but Si–O, and nothing tested HfO₂, ZrO₂, a low-k film or any III–V compound but AlN. Water's own path also runs in such a bath, so a barrier above water's doesn't mean that this etchant slows the step. In our own tests, three new searches in place of the one, with an earlier and less thorough way of following them up, moved 102 barriers by 4 kJ/mol (6%) on average, 13 of them by over 10, and by at most 26. Converging and vibrating the structures again in a triple-zeta basis on every atom moved 21 smaller cases' barriers by 1.2 kJ/mol (1.4%) on average, and by at most 4. The forces leave out the grid's response. Adding it, on a finer grid, moved 34 structures' free energies by 0.3 kJ/mol on average (0.4% of a typical barrier), and by at most 3.", "separate_reactants": {"about": "The zero of every level is the cluster alone at 1 mol/L, and the etchant together with its waters at 1 mol/L, each in the continuum. The etchant's waters are arranged as in a further search, for forms with fewer hydrogen bonds, whose softer vibrations lower the free energy. ", "cluster": {"centre": "Ge2", "centre's_charge": 1.8, "centre's_neighbours": [{"atoms": "Ge2–O5", "group": "O(Si), which leaves", "length_ang": 1.762, "bond_order": 0.74, "charge": -0.98, "hydrogen_bonds_accepted": 0}, {"atoms": "Ge2–O1", "group": "OH", "length_ang": 1.772, "bond_order": 0.78, "charge": -0.86, "hydrogen_bonds_accepted": 0, "angle_from_the_leaving_atom": 102}, {"atoms": "Ge2–O3", "group": "OH", "length_ang": 1.771, "bond_order": 0.78, "charge": -0.87, "hydrogen_bonds_accepted": 0, "angle_from_the_leaving_atom": 113}, {"atoms": "Ge2–O4", "group": "OH", "length_ang": 1.771, "bond_order": 0.78, "charge": -0.87, "hydrogen_bonds_accepted": 0, "angle_from_the_leaving_atom": 112}], "highest_filled_eV": -11.138, "lowest_empty_eV": 0.47, "imaginary_modes_counted_as_real_per_cm": ["2i"]}, "etchant_with_its_waters": {"molecules": "OH⁻ + 4 H₂O", "highest_filled_eV": -9.997}}, "mechanism": "associative: the centre takes a new group, and the bond breaks afterwards", "lowest_path_found": [{"point": "the reactants' complex", "molecules": "GeSiH₅O₄⁻ + 5 H₂O", "free_energy_at_25_C_kJ_per_mol": {"ωB97M-V": -3.7, "PBE0-D3(BJ)": -8.5, "r²SCAN-D4": -12.0, "LC-ωPBE-D3(BJ)": 3.3, "ωB97M-V in C-PCM": -14.2}, "energy_without_thermal_terms_by_ωB97M-V_kJ_per_mol": -90.5, "centre": "Ge2", "centre's_charge": 1.71, "centre's_neighbours": [{"atoms": "Ge2–O5", "group": "O(Si), which leaves", "length_ang": 1.817, "bond_order": 0.63, "charge": -0.98, "hydrogen_bonds_accepted": 1}, {"atoms": "Ge2–O1", "group": "O", "length_ang": 1.716, "bond_order": 1.02, "charge": -1.02, "hydrogen_bonds_accepted": 2, "angle_from_the_leaving_atom": 110}, {"atoms": "Ge2–O3", "group": "OH", "length_ang": 1.796, "bond_order": 0.73, "charge": -0.88, "hydrogen_bonds_accepted": 0, "angle_from_the_leaving_atom": 105}, {"atoms": "Ge2–O4", "group": "OH", "length_ang": 1.78, "bond_order": 0.77, "charge": -0.91, "hydrogen_bonds_accepted": 0, "angle_from_the_leaving_atom": 105}]}, {"point": "saddle 1", "what": "Between the two ends of its descents, Ge2–O7 forms.", "unstable_mode_per_cm": "76i", "that_mode_mostly_changes": ["Ge2–O7"], "free_energy_at_25_C_kJ_per_mol": {"ωB97M-V": 20.0, "PBE0-D3(BJ)": 21.1, "r²SCAN-D4": 11.3, "LC-ωPBE-D3(BJ)": 29.1, "ωB97M-V in C-PCM": 4.8}, "energy_without_thermal_terms_by_ωB97M-V_kJ_per_mol": -59.6, "centre": "Ge2", "centre's_charge": 1.72, "centre's_neighbours": [{"atoms": "Ge2–O5", "group": "O(Si), which leaves", "length_ang": 1.815, "bond_order": 0.65, "charge": -1.01, "hydrogen_bonds_accepted": 0}, {"atoms": "Ge2–O1", "group": "OH", "length_ang": 1.776, "bond_order": 0.79, "charge": -0.91, "hydrogen_bonds_accepted": 0, "angle_from_the_leaving_atom": 98}, {"atoms": "Ge2–O3", "group": "OH", "length_ang": 1.792, "bond_order": 0.74, "charge": -0.88, "hydrogen_bonds_accepted": 0, "angle_from_the_leaving_atom": 95}, {"atoms": "Ge2–O4", "group": "OH", "length_ang": 1.784, "bond_order": 0.76, "charge": -0.89, "hydrogen_bonds_accepted": 0, "angle_from_the_leaving_atom": 97}, {"atoms": "Ge2–O7", "group": "OH₂", "length_ang": 2.361, "bond_order": 0.22, "charge": -0.77, "hydrogen_bonds_accepted": 0, "angle_from_the_leaving_atom": 174}]}, {"point": "intermediate 1", "what": "an adduct", "molecules": "GeSiH₈O₅ + OH⁻ + 3 H₂O", "free_energy_at_25_C_kJ_per_mol": {"ωB97M-V": 15.1, "PBE0-D3(BJ)": 16.0, "r²SCAN-D4": 4.7, "LC-ωPBE-D3(BJ)": 23.5, "ωB97M-V in C-PCM": 2.0}, "energy_without_thermal_terms_by_ωB97M-V_kJ_per_mol": -62.3, "centre": "Ge2", "centre's_charge": 1.71, "centre's_neighbours": [{"atoms": "Ge2–O5", "group": "O(Si), which leaves", "length_ang": 1.837, "bond_order": 0.61, "charge": -1.01, "hydrogen_bonds_accepted": 0}, {"atoms": "Ge2–O1", "group": "OH", "length_ang": 1.789, "bond_order": 0.76, "charge": -0.91, "hydrogen_bonds_accepted": 0, "angle_from_the_leaving_atom": 95}, {"atoms": "Ge2–O3", "group": "OH", "length_ang": 1.8, "bond_order": 0.73, "charge": -0.89, "hydrogen_bonds_accepted": 0, "angle_from_the_leaving_atom": 92}, {"atoms": "Ge2–O4", "group": "OH", "length_ang": 1.795, "bond_order": 0.74, "charge": -0.89, "hydrogen_bonds_accepted": 0, "angle_from_the_leaving_atom": 94}, {"atoms": "Ge2–O7", "group": "OH₂", "length_ang": 2.157, "bond_order": 0.33, "charge": -0.75, "hydrogen_bonds_accepted": 0, "angle_from_the_leaving_atom": 176}], "imaginary_modes_counted_as_real_per_cm": ["13i"]}, {"point": "saddle 2", "what": "Between the two ends of its descents, H18 moves from O7 to O11.", "unstable_mode_per_cm": "175i", "that_mode_mostly_changes": ["O11–H18", "O7–H18"], "free_energy_at_25_C_kJ_per_mol": {"ωB97M-V": 12.5, "PBE0-D3(BJ)": 13.2, "r²SCAN-D4": 1.4, "LC-ωPBE-D3(BJ)": 20.4, "ωB97M-V in C-PCM": -0.1}, "energy_without_thermal_terms_by_ωB97M-V_kJ_per_mol": -63.2, "note": "By ωB97M-V, with the thermal terms, it lies under a neighbouring minimum, and so is no barrier from that side.", "centre": "Ge2", "centre's_charge": 1.71, "centre's_neighbours": [{"atoms": "Ge2–O5", "group": "O(Si), which leaves", "length_ang": 1.845, "bond_order": 0.6, "charge": -1.02, "hydrogen_bonds_accepted": 0}, {"atoms": "Ge2–O1", "group": "OH", "length_ang": 1.796, "bond_order": 0.74, "charge": -0.89, "hydrogen_bonds_accepted": 0, "angle_from_the_leaving_atom": 94}, {"atoms": "Ge2–O3", "group": "OH", "length_ang": 1.804, "bond_order": 0.72, "charge": -0.89, "hydrogen_bonds_accepted": 0, "angle_from_the_leaving_atom": 91}, {"atoms": "Ge2–O4", "group": "OH", "length_ang": 1.798, "bond_order": 0.74, "charge": -0.9, "hydrogen_bonds_accepted": 0, "angle_from_the_leaving_atom": 93}, {"atoms": "Ge2–O7", "group": "OH₂", "length_ang": 2.101, "bond_order": 0.37, "charge": -0.77, "hydrogen_bonds_accepted": 0, "angle_from_the_leaving_atom": 176}], "other_changing_bonds": [{"atoms": "O7–H18", "length_ang": 1.099, "bond_order": 0.55}, {"atoms": "O11–H18", "length_ang": 1.36, "bond_order": 0.31}], "other_imaginary_modes_counted_as_real_per_cm": ["12i"]}, {"point": "intermediate 2", "what": "an adduct", "molecules": "GeSiH₇O₅⁻ + 4 H₂O", "free_energy_at_25_C_kJ_per_mol": {"ωB97M-V": -22.7, "PBE0-D3(BJ)": -17.0, "r²SCAN-D4": -26.2, "LC-ωPBE-D3(BJ)": -12.1, "ωB97M-V in C-PCM": -33.6}, "energy_without_thermal_terms_by_ωB97M-V_kJ_per_mol": -114.0, "centre": "Ge2", "centre's_charge": 1.71, "centre's_neighbours": [{"atoms": "Ge2–O5", "group": "O(Si), which leaves", "length_ang": 1.913, "bond_order": 0.52, "charge": -1.0, "hydrogen_bonds_accepted": 1}, {"atoms": "Ge2–O1", "group": "OH", "length_ang": 1.821, "bond_order": 0.68, "charge": -0.85, "hydrogen_bonds_accepted": 1, "angle_from_the_leaving_atom": 89}, {"atoms": "Ge2–O3", "group": "OH", "length_ang": 1.816, "bond_order": 0.71, "charge": -0.88, "hydrogen_bonds_accepted": 0, "angle_from_the_leaving_atom": 89}, {"atoms": "Ge2–O4", "group": "OH", "length_ang": 1.826, "bond_order": 0.67, "charge": -0.86, "hydrogen_bonds_accepted": 1, "angle_from_the_leaving_atom": 89}, {"atoms": "Ge2–O10", "group": "OH", "length_ang": 1.884, "bond_order": 0.59, "charge": -0.87, "hydrogen_bonds_accepted": 1, "angle_from_the_leaving_atom": 176}]}, {"point": "saddle 3", "what": "Between the two ends of its descents, Ge2–O5 breaks.", "unstable_mode_per_cm": "79i", "that_mode_mostly_changes": ["Ge2–O5"], "free_energy_at_25_C_kJ_per_mol": {"ωB97M-V": 6.0, "PBE0-D3(BJ)": 6.8, "r²SCAN-D4": -1.4, "LC-ωPBE-D3(BJ)": 15.0, "ωB97M-V in C-PCM": -5.5}, "energy_without_thermal_terms_by_ωB97M-V_kJ_per_mol": -78.6, "centre": "Ge2", "centre's_charge": 1.74, "centre's_neighbours": [{"atoms": "Ge2–O5", "group": "O(Si), which leaves", "length_ang": 2.59, "bond_order": 0.14, "charge": -1.05, "hydrogen_bonds_accepted": 2}, {"atoms": "Ge2–O1", "group": "OH", "length_ang": 1.785, "bond_order": 0.74, "charge": -0.86, "hydrogen_bonds_accepted": 1, "angle_from_the_leaving_atom": 84}, {"atoms": "Ge2–O3", "group": "OH", "length_ang": 1.786, "bond_order": 0.75, "charge": -0.87, "hydrogen_bonds_accepted": 0, "angle_from_the_leaving_atom": 79}, {"atoms": "Ge2–O4", "group": "OH", "length_ang": 1.78, "bond_order": 0.76, "charge": -0.87, "hydrogen_bonds_accepted": 0, "angle_from_the_leaving_atom": 75}, {"atoms": "Ge2–O10", "group": "OH", "length_ang": 1.795, "bond_order": 0.73, "charge": -0.89, "hydrogen_bonds_accepted": 0, "angle_from_the_leaving_atom": 170}]}, {"point": "the products' complex", "molecules": "GeH₄O₄ + SiH₃O⁻ + 4 H₂O", "free_energy_at_25_C_kJ_per_mol": {"ωB97M-V": -14.0, "PBE0-D3(BJ)": -23.4, "r²SCAN-D4": -26.1, "LC-ωPBE-D3(BJ)": -10.3, "ωB97M-V in C-PCM": -26.3}, "energy_without_thermal_terms_by_ωB97M-V_kJ_per_mol": -91.8, "centre": "Ge2", "centre's_charge": 1.75, "centre's_neighbours": [{"atoms": "Ge2–O5", "group": "O(Si), which leaves", "length_ang": 3.553, "bond_order": 0, "charge": -1.03, "hydrogen_bonds_accepted": 3}, {"atoms": "Ge2–O1", "group": "OH", "length_ang": 1.78, "bond_order": 0.75, "charge": -0.88, "hydrogen_bonds_accepted": 1}, {"atoms": "Ge2–O3", "group": "OH", "length_ang": 1.78, "bond_order": 0.77, "charge": -0.91, "hydrogen_bonds_accepted": 0}, {"atoms": "Ge2–O4", "group": "OH", "length_ang": 1.766, "bond_order": 0.81, "charge": -0.9, "hydrogen_bonds_accepted": 0}, {"atoms": "Ge2–O10", "group": "OH", "length_ang": 1.774, "bond_order": 0.79, "charge": -0.91, "hydrogen_bonds_accepted": 0}]}], "barrier": {"at_25_C_kJ_per_mol": {"ωB97M-V": 28.7, "PBE0-D3(BJ)": 29.7, "r²SCAN-D4": 24.9, "LC-ωPBE-D3(BJ)": 29.1, "ωB97M-V in C-PCM": 28.1}, "range_over_the_methods_kJ_per_mol": 4.8, "that_range_as_percent_of_ωB97M-V's_barrier": 17, "by_ωB97M-V_it_runs": "from intermediate 2 to saddle 3", "its_parts_by_ωB97M-V_kJ_per_mol": {"energy_in_a_vacuum": 23.1, "the_continuum": 12.2, "zero_point_energy": -5.3, "thermal_enthalpy": 0.1, "minus_T_times_entropy": -1.5}, "the_same_rise_by_the_structures'_B3LYP-D4_kJ_per_mol": 26.0}, "rates": [{"celsius": 25, "barrier_by_ωB97M-V_kJ_per_mol": 28.7, "log10_of_the_rate_per_second_with_1_mol_per_L_of_etchant": {"ωB97M-V": 7.8, "PBE0-D3(BJ)": 7.6, "r²SCAN-D4": 8.4, "LC-ωPBE-D3(BJ)": 7.7, "ωB97M-V in C-PCM": 7.9}}, {"celsius": 80, "barrier_by_ωB97M-V_kJ_per_mol": 32.6, "log10_of_the_rate_per_second_with_1_mol_per_L_of_etchant": {"ωB97M-V": 8.0, "PBE0-D3(BJ)": 7.9, "r²SCAN-D4": 9.2, "LC-ωPBE-D3(BJ)": 6.7, "ωB97M-V in C-PCM": 8.7}}], "another_path": {"mechanism": "associative: the centre takes a new group, and the bond breaks afterwards", "points": ["the reactants' complex", {"point": "saddle 4", "what": "Between the two ends of its descents, Ge2–O7 forms, H12 moves from O11 to O1 and H18 moves from O7 to O11.", "unstable_mode_per_cm": "100i", "that_mode_mostly_changes": ["Ge2–O7"], "free_energy_at_25_C_kJ_per_mol": {"ωB97M-V": 26.4, "PBE0-D3(BJ)": 26.4, "r²SCAN-D4": 16.1, "LC-ωPBE-D3(BJ)": 35.9, "ωB97M-V in C-PCM": 9.6}, "energy_without_thermal_terms_by_ωB97M-V_kJ_per_mol": -59.3, "centre": "Ge2", "centre's_charge": 1.71, "centre's_neighbours": [{"atoms": "Ge2–O5", "group": "O(Si), which leaves", "length_ang": 1.818, "bond_order": 0.64, "charge": -1.0, "hydrogen_bonds_accepted": 0}, {"atoms": "Ge2–O1", "group": "OH", "length_ang": 1.781, "bond_order": 0.76, "charge": -0.88, "hydrogen_bonds_accepted": 1, "angle_from_the_leaving_atom": 98}, {"atoms": "Ge2–O3", "group": "OH", "length_ang": 1.793, "bond_order": 0.74, "charge": -0.88, "hydrogen_bonds_accepted": 0, "angle_from_the_leaving_atom": 95}, {"atoms": "Ge2–O4", "group": "OH", "length_ang": 1.782, "bond_order": 0.77, "charge": -0.9, "hydrogen_bonds_accepted": 0, "angle_from_the_leaving_atom": 96}, {"atoms": "Ge2–O7", "group": "OH₂", "length_ang": 2.345, "bond_order": 0.23, "charge": -0.78, "hydrogen_bonds_accepted": 0, "angle_from_the_leaving_atom": 174}], "other_changing_bonds": [{"atoms": "O1–H12", "length_ang": 1.028, "bond_order": 0.65}, {"atoms": "O7–H18", "length_ang": 1.038, "bond_order": 0.63}, {"atoms": "O11–H12", "length_ang": 1.547, "bond_order": 0.2}, {"atoms": "O11–H18", "length_ang": 1.498, "bond_order": 0.22}]}, "intermediate 2", "saddle 3", "the products' complex"], "barrier_at_25_C_kJ_per_mol": {"ωB97M-V": 30.1, "PBE0-D3(BJ)": 34.9, "r²SCAN-D4": 28.1, "LC-ωPBE-D3(BJ)": 35.9, "ωB97M-V in C-PCM": 28.1}}, "net_reaction": {"about": "That bond's reaction with the neutral reagent, between separate molecules in the continuum with no explicit water, each at 1 mol/L but for water, which is pure. Against eight measured equilibria, ωB97M-V's net reactions are 28 kJ/mol (109%) too favourable for the four in which HF replaces a borate's OH, and 6 (47%) off on average for the rest.", "smiles": "O + [OH][Ge]([OH])([OH])[O][SiH3] >> O[SiH3] + [OH][Ge]([OH])([OH])[OH]", "free_energy_at_25_C_kJ_per_mol": {"ωB97M-V": 0.3, "PBE0-D3(BJ)": 0.3, "r²SCAN-D4": -0.8, "LC-ωPBE-D3(BJ)": 1.9, "CCSD(T)": 1.5, "ωB97M-V in C-PCM": 1.9}, "energy_without_thermal_terms_by_ωB97M-V_kJ_per_mol": 11.6}, "other_saddles_or_held_points": {"about": "These are the structures' own B3LYP-D4 energies, with no thermal terms, above the reactants' complex. None is on the paths above.", "list": [{"between": ["intermediate 1", "an adduct"], "is_a_saddle": true, "energy_kJ_per_mol": 54.2, "changing_bonds_ang": ["O–H 1.24", "O–H 1.19"]}]}, "starts_in_the_search": 9417, "series": ["Ge–OSiH₃, with OH or F on the centre, in which what changes is the number of F groups on the centre", "Ge(OH)₃–OSiH₃ with each etchant"], "structures_ang": {"the separate cluster": ["O 1.865 -1.162 -1.121", "Ge 0.266 -0.451 -0.840", "O -0.191 0.815 -1.991", "O -1.086 -1.580 -1.021", "O 0.420 0.152 0.808", "Si -0.483 0.978 1.921", "H 1.944 -1.561 -2.004", "H 0.478 1.516 -2.065", "H -0.996 -2.368 -0.460", "H -0.630 2.396 1.510", "H 0.240 0.899 3.210", "H -1.827 0.366 2.054"], "the reactants' complex": ["O -0.176 -1.012 1.476", "Ge 1.352 -0.479 0.907", "O 2.627 -0.252 2.152", "O 2.194 -1.514 -0.272", "O 1.190 1.140 0.098", "Si 1.777 2.642 0.446", "O 0.347 -1.957 -2.256", "O -2.017 0.886 1.601", "O -2.783 0.038 -0.936", "O -0.397 0.732 -2.200", "O -1.551 -2.389 -0.280", "H -1.018 -1.920 0.441", "H 2.246 -0.036 3.018", "H 1.594 -1.725 -1.034", "H 3.255 2.685 0.314", "H 1.171 3.584 -0.524", "H 1.411 3.049 1.826", "H -0.350 -2.278 -1.639", "H -2.511 -0.895 -0.788", "H -1.565 1.742 1.607", "H -1.283 0.552 -1.802", "H -2.606 0.454 -0.059", "H 0.167 0.952 -1.429", "H 0.113 -1.005 -2.373", "H -1.279 0.200 1.588", "H -1.909 -3.195 0.119"], "saddle 1": ["O 0.003 -0.836 1.625", "Ge 1.436 -0.127 0.853", "O 2.925 -1.117 0.732", "O 1.208 1.236 -0.275", "O 2.024 0.847 2.266", "Si 1.909 2.425 2.679", "O 0.862 -1.532 -0.956", "O -2.258 -0.500 -2.451", "O -3.345 -0.136 0.936", "O 0.229 0.488 -2.753", "O -1.602 -1.791 -0.259", "H -0.637 -1.253 0.972", "H 2.801 -1.771 0.027", "H 0.849 0.998 -1.161", "H 2.781 3.283 1.834", "H 0.514 2.928 2.563", "H 2.346 2.561 4.091", "H -0.122 -1.738 -0.778", "H -2.702 -0.770 0.505", "H -2.925 0.151 -2.188", "H 0.392 0.917 -3.605", "H -2.839 0.265 1.658", "H -0.728 0.216 -2.741", "H 0.854 -1.009 -1.783", "H -2.062 -1.031 -1.611", "H -1.913 -2.704 -0.178"], "intermediate 1": ["O 0.039 -0.762 1.673", "Ge 1.459 -0.150 0.772", "O 2.952 -1.151 0.678", "O 1.271 1.285 -0.289", "O 2.127 0.814 2.185", "Si 1.881 2.350 2.680", "O 0.799 -1.387 -0.867", "O -2.276 -0.509 -2.472", "O -3.328 -0.122 0.957", "O 0.206 0.506 -2.773", "O -1.593 -1.775 -0.255", "H -0.624 -1.199 1.075", "H 2.840 -1.819 -0.016", "H 0.897 1.089 -1.174", "H 2.665 3.329 1.879", "H 0.447 2.741 2.603", "H 2.320 2.462 4.095", "H -0.209 -1.638 -0.682", "H -2.692 -0.756 0.520", "H -2.948 0.141 -2.220", "H 0.468 0.621 -3.698", "H -2.797 0.324 1.633", "H -0.744 0.210 -2.774", "H 0.773 -0.874 -1.706", "H -2.079 -1.026 -1.628", "H -1.857 -2.705 -0.195"], "saddle 2": ["O 0.184 -0.651 1.464", "Ge 1.557 -0.036 0.482", "O 3.022 -1.054 0.213", "O 1.386 1.501 -0.435", "O 2.357 0.805 1.916", "Si 1.841 1.152 3.423", "O 0.739 -1.089 -1.141", "O -2.375 0.019 -2.523", "O -3.255 0.012 1.008", "O 0.140 0.938 -2.915", "O -1.587 -1.493 -0.482", "H -0.532 -1.034 0.901", "H 2.863 -1.636 -0.546", "H 0.971 1.390 -1.315", "H 0.558 1.907 3.428", "H 1.655 -0.067 4.257", "H 2.873 1.998 4.079", "H -0.306 -1.337 -0.911", "H -2.642 -0.562 0.472", "H -2.991 0.675 -2.163", "H 0.362 1.048 -3.851", "H -2.698 0.360 1.719", "H -0.820 0.684 -2.873", "H 0.688 -0.521 -1.942", "H -2.150 -0.582 -1.749", "H -1.842 -2.427 -0.515"], "intermediate 2": ["O -0.933 0.559 -1.098", "Ge 0.291 -0.728 -0.700", "O 1.054 -1.700 -2.031", "O 0.827 -1.022 1.022", "O 1.683 0.570 -0.885", "Si 2.942 0.698 -1.915", "O -3.391 -1.547 0.981", "O 1.260 2.518 1.055", "O -2.715 1.151 0.937", "O -1.153 -1.917 -0.476", "O -0.510 0.895 2.621", "H -0.453 1.377 -1.305", "H 0.498 -2.464 -2.246", "H 1.687 -0.589 1.149", "H 2.515 0.759 -3.339", "H 3.660 1.963 -1.603", "H 3.914 -0.420 -1.776", "H -3.234 -1.963 1.842", "H 0.641 2.047 1.653", "H -2.552 -1.702 0.465", "H -2.112 1.020 0.168", "H 1.445 1.858 0.348", "H -0.830 -2.787 -0.199", "H -3.099 0.253 1.056", "H -0.093 0.132 2.165", "H -1.343 1.038 2.111"], "saddle 3": ["O -1.736 -0.877 -0.324", "Ge -0.460 -2.101 -0.083", "O 0.396 -2.554 -1.583", "O 0.426 -2.014 1.459", "O 1.160 -0.098 -0.352", "Si 2.749 0.014 -0.627", "O -0.661 1.091 -1.859", "O 0.196 1.635 1.498", "O -2.279 0.422 2.054", "O -1.381 -3.594 0.295", "O -0.906 3.403 -0.257", "H -1.445 -0.124 -0.908", "H 0.917 -1.794 -1.891", "H 0.990 -1.222 1.396", "H 3.194 1.427 -0.832", "H 3.566 -0.530 0.502", "H 3.165 -0.744 -1.849", "H -0.815 1.959 -1.425", "H -0.639 1.221 1.811", "H 0.138 0.726 -1.382", "H -2.171 -0.094 1.219", "H 0.562 0.985 0.838", "H -1.986 -3.841 -0.421", "H -2.253 -0.240 2.760", "H -0.462 2.846 0.435", "H -0.265 4.097 -0.473"], "the products' complex": ["O 0.394 0.209 0.906", "Ge 1.327 1.163 -0.272", "O 1.488 0.267 -1.801", "O 2.947 1.487 0.351", "O -1.976 -0.123 -0.036", "Si -3.145 -0.921 0.742", "O 4.110 -0.908 0.928", "O -0.927 -0.855 -2.329", "O -2.060 2.409 -0.740", "O 0.618 2.772 -0.512", "O 1.700 -2.123 1.416", "H -0.562 0.051 0.573", "H 0.621 -0.151 -2.059", "H 3.431 0.647 0.568", "H -2.680 -1.472 2.052", "H -3.667 -2.080 -0.045", "H -4.324 -0.051 1.044", "H 3.287 -1.422 1.133", "H -1.388 -0.598 -1.470", "H -1.407 -0.383 -3.025", "H -2.098 1.446 -0.446", "H -2.558 2.899 -0.069", "H -0.372 2.708 -0.603", "H 4.617 -0.905 1.753", "H 1.152 -1.318 1.231", "H 1.474 -2.748 0.710"], "saddle 4": ["O 0.168 -1.155 0.493", "Ge 1.468 -0.012 0.070", "O 2.941 -0.605 -0.762", "O 1.055 1.717 -0.050", "O 2.256 0.088 1.706", "Si 1.961 -0.629 3.146", "O 0.675 -0.198 -2.129", "O -1.916 0.197 1.728", "O -2.806 0.412 -0.960", "O -0.934 2.103 -1.925", "O -1.288 -1.663 -1.559", "H -0.418 -1.452 -0.297", "H 2.738 -0.693 -1.707", "H 0.360 1.915 -0.721", "H 2.992 -0.159 4.105", "H 0.622 -0.271 3.684", "H 2.043 -2.111 3.058", "H -0.126 -0.853 -2.048", "H -2.342 -0.432 -1.246", "H -1.130 -0.287 1.377", "H -1.704 1.564 -1.590", "H -2.626 0.443 0.005", "H -1.285 2.972 -2.170", "H 0.264 0.647 -2.394", "H -1.555 1.021 2.087", "H -1.413 -2.559 -1.899"]}, "run_times": ["search by a learned potential (OrbMol-v2) plus a model of solvation (26 atoms): 528 s on 32 vCPUs (Intel Xeon).", "convergence of saddles, with the descents to their ends, by B3LYP-D4 in C-PCM water, in PySCF, 6 runs (26 atoms): 363 to 802 s each on 8 vCPUs (AMD EPYC, Intel Xeon).", "relaxation of the lowest candidates by B3LYP-D4 in C-PCM water, in PySCF, 6 runs (26 atoms): 91 to 597 s each on 8 vCPUs (AMD EPYC, Intel Xeon).", "vibrations by B3LYP-D4 in C-PCM water, in PySCF, 9 runs (26 atoms): 802 to 1,381 s each on 16 vCPUs (AMD EPYC, Intel Xeon).", "search by a learned potential (OrbMol-v2) plus a model of solvation, 2 runs (12 to 14 atoms): 72 to 384 s each on 16 vCPUs (AMD EPYC).", "relaxation of the lowest candidates by B3LYP-D4 in C-PCM water, in PySCF, 5 runs (3 to 14 atoms): 17 to 307 s each on 4 vCPUs (AMD EPYC, Intel Xeon).", "vibrations by B3LYP-D4 in C-PCM water, in PySCF, 5 runs (3 to 14 atoms): 7 to 275 s each on 4 vCPUs (AMD EPYC, Intel Xeon).", "search by a learned potential (OrbMol-v2) plus a model of solvation, with no result as it stopped with an error: 64 s on 16 vCPUs (AMD EPYC).", "search by a learned potential (OrbMol-v2) plus a model of solvation, 3 runs (3 to 9 atoms): 10 to 198 s each on 4 vCPUs (AMD EPYC, Intel Xeon).", "def2-TZVPD single points in PySCF, in four functionals in SMD water, and in ωB97M-V also in C-PCM and a vacuum, 13 runs (3 to 26 atoms): 18 to 1,283 s each on 4 vCPUs (AMD EPYC)."]}